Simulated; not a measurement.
{"material": "amorphous Zr₀.₈Hf₀.₂O₂ on Ga₂AsSb", "family": "amorphous insulators on silicon, germanium and other cubic channels", "design": {"channel": "Ga2AsSb", "host": "Zr", "guest": "Hf", "share": 0.2, "nitrogen": 0}, "what": "one cell of amorphous Zr₀.₈Hf₀.₂O₂", "formula": "Hf7Zr28O70", "method": "Quenched from the melt with the learned potential PET-MAD, which also gave the vibrations, and relaxed with its cell in r²SCAN (our DFT code). The gap with vibrations is from one snapshot, so its difference from the gap at rest is noisy. A gap is at Γ. It passes over one filled level for every 20 anions, and up to as many empty ones that are spread over fewer than ten atoms. The optical permittivity is from r²SCAN in VASP.", "check_against_measurements": {"summary": "This method failed its check, against internal photoemission from one group on 12 channels and photoemission from seven groups on silicon. Between channels, a change in the insulator's conduction edge over the channel's valence edge was 0.68 eV off (root mean square), where 0.5 was allowed and predicting no change gives 0.70. A change of insulator was 0.69 eV off for electrons, against 0.64, and 0.87 for holes, against 0.92. Without silica, both were about twice as far off as predicting no change. Against internal photoemission, the conduction edges of insulators other than silica lay 0.5 eV too low on silicon, on average, and 0.5 eV too high on germanium. Barriers for holes were 0.7 eV too high on average, and Al₂O₃'s and HfO₂'s on silicon 0.9 to 2.3 eV too high. Nine of the alloy channels weren't compared, SiGe among them. The channel's gap, which the barrier for electrons subtracts, is unchecked, as are the density, the permittivity and the bonds.", "properties": {}}, "caveats": ["By our own rule, a cell is partly crystallised if its cations' strongest Bragg peak is over half a perfect crystal's. Glassy ones have 0.15 to 0.4 of it, and some lie between.", "The hybrid's gaps of these glasses can miss those of real films by about 2 eV either way. Silica's is 9.9 eV against a measured 8.9 (Afanas'ev and Stesmans, 2000)."], "quench_ps": 14.1, "partly_crystallised": false, "density_g_cm3": 6.187, "optical_permittivity_zz": 4.575, "gap_ev": {"r2scan": 4.41, "hse06": 5.513, "dielectric_dependent_pbe0": 5.979, "dielectric_dependent_pbe0_with_vibrations": 5.743}, "cations": {"Hf": {"anions_around": 6.714, "median_bond_angstrom": 2.111}, "Zr": {"anions_around": 6.821, "median_bond_angstrom": 2.147}}, "largest_force_left_ev_angstrom": 0.023, "structure_from_learned_potential": {"lattice_angstrom": [[10.982, 0.0, 0.0], [0.0, 10.982, 0.0], [0.0, 0.0, 10.982]], "sites_fractional": [["O", 0.241, 0.3292, 0.9946], ["O", 0.6499, 0.4262, 0.86], ["O", 0.2048, 0.5958, 0.0572], ["O", 0.1914, 0.0105, 0.6697], ["O", 0.4669, 0.4807, 0.0398], ["O", 0.5924, 0.8984, 0.235], ["Zr", 0.7872, 0.0022, 0.4751], ["Zr", 0.0631, 0.3835, 0.8382], ["Zr", 0.4096, 0.3024, 0.0692], ["Zr", 0.7849, 0.3397, 0.9557], ["Zr", 0.9343, 0.2672, 0.3554], ["Hf", 0.3553, 0.6423, 0.4816], ["Zr", 0.1162, 0.3002, 0.1245], ["O", 0.9297, 0.4415, 0.4471], ["O", 0.3374, 0.7327, 0.8343], ["O", 0.4772, 0.1692, 0.2059], ["Zr", 0.3235, 0.949, 0.5239], ["O", 0.5583, 0.7054, 0.5271], ["O", 0.9059, 0.8771, 0.8396], ["Zr", 0.321, 0.2789, 0.3679], ["O", 0.3631, 0.7553, 0.1149], ["O", 0.1927, 0.2405, 0.7685], ["Zr", 0.8153, 0.6343, 0.1748], ["Hf", 0.6019, 0.1053, 0.9569], ["O", 0.2275, 0.6496, 0.2973], ["O", 0.6769, 0.3005, 0.6423], ["O", 0.453, 0.9445, 0.8053], ["O", 0.1695, 0.6517, 0.5251], ["O", 0.6245, 0.1005, 0.4087], ["O", 0.9972, 0.0272, 0.9945], ["Zr", 0.7637, 0.6769, 0.5392], ["Zr", 0.6521, 0.8501, 0.0566], ["O", 0.0068, 0.5686, 0.8841], ["Zr", 0.8476, 0.3958, 0.6125], ["O", 0.3615, 0.7895, 0.6067], ["O", 0.9507, 0.7019, 0.4588], ["O", 0.8881, 0.5941, 0.6599], ["O", 0.0658, 0.3893, 0.2737], ["Zr", 0.1811, 0.6485, 0.8769], ["O", 0.2129, 0.4892, 0.7852], ["O", 0.2444, 0.447, 0.449], ["O", 0.8861, 0.2184, 0.5356], ["O", 0.2467, 0.2315, 0.5411], ["Zr", 0.8824, 0.6977, 0.8115], ["O", 0.4905, 0.9755, 0.0509], ["O", 0.3273, 0.0729, 0.3769], ["O", 0.6942, 0.5077, 0.5745], ["Hf", 0.4265, 0.9827, 0.2385], ["O", 0.724, 0.8429, 0.4378], ["O", 0.9984, 0.6377, 0.2185], ["Hf", 0.8088, 0.0182, 0.7708], ["O", 0.9223, 0.9371, 0.5855], ["O", 0.2602, 0.9372, 0.1785], ["Zr", 0.1461, 0.0417, 0.2915], ["O", 0.0809, 0.7713, 0.7486], ["O", 0.7483, 0.1716, 0.8645], ["O", 0.4302, 0.0703, 0.6147], ["O", 0.2503, 0.0196, 0.9068], ["O", 0.4589, 0.6055, 0.3302], ["O", 0.739, 0.6325, 0.3401], ["Zr", 0.0821, 0.9561, 0.848], ["O", 0.4429, 0.1897, 0.9166], ["O", 0.538, 0.762, 0.9372], ["O", 0.7667, 0.6864, 0.9534], ["O", 0.4815, 0.2977, 0.4388], ["O", 0.8793, 0.3752, 0.795], ["Zr", 0.9041, 0.996, 0.1398], ["Zr", 0.5157, 0.7763, 0.7295], ["Zr", 0.0596, 0.8023, 0.5608], ["Zr", 0.6695, 0.1726, 0.2403], ["O", 0.0111, 0.1577, 0.1981], ["O", 0.6936, 0.0467, 0.6312], ["Hf", 0.6093, 0.5818, 0.9638], ["Zr", 0.5623, 0.186, 0.5609], ["O", 0.6291, 0.2631, 0.0582], ["Zr", 0.269, 0.3905, 0.6327], ["O", 0.8362, 0.0775, 0.3125], ["Zr", 0.367, 0.5801, 0.1701], ["O", 0.0375, 0.9008, 0.2276], ["O", 0.0712, 0.146, 0.4256], ["O", 0.0542, 0.3597, 0.6453], ["Hf", 0.5849, 0.7464, 0.3402], ["O", 0.2388, 0.188, 0.2064], ["O", 0.9774, 0.3218, 0.9983], ["Zr", 0.0746, 0.1697, 0.6131], ["O", 0.8226, 0.8231, 0.1377], ["O", 0.7775, 0.3084, 0.2714], ["O", 0.6166, 0.6779, 0.1433], ["O", 0.5438, 0.6029, 0.7854], ["O", 0.9792, 0.0987, 0.7617], ["O", 0.4343, 0.3018, 0.6938], ["Zr", 0.3374, 0.1203, 0.7742], ["O", 0.4179, 0.8531, 0.3823], ["O", 0.761, 0.4874, 0.0687], ["O", 0.721, 0.7668, 0.702], ["Zr", 0.0694, 0.5587, 0.3848], ["Zr", 0.3588, 0.8696, 0.9581], ["Hf", 0.562, 0.446, 0.6901], ["O", 0.7225, 0.0532, 0.1019], ["O", 0.152, 0.8155, 0.9784], ["O", 0.4064, 0.5198, 0.6055], ["O", 0.3343, 0.3968, 0.2176], ["O", 0.1594, 0.9068, 0.4444], ["O", 0.687, 0.9508, 0.8952], ["Zr", 0.1562, 0.7613, 0.1614]]}, "structure_after_r2scan": {"lattice_angstrom": [[10.984, 0.028, 0.132], [0.028, 10.721, -0.015], [0.132, -0.015, 11.225]], "sites_fractional": [["O", 0.234, 0.3292, 0.0136], ["O", 0.6296, 0.4102, 0.8538], ["O", 0.2321, 0.609, 0.0463], ["O", 0.1974, 0.0153, 0.6952], ["O", 0.4646, 0.4741, 0.0494], ["O", 0.5964, 0.8856, 0.2368], ["Zr", 0.7794, 0.0052, 0.4689], ["Zr", 0.0464, 0.3924, 0.8211], ["Zr", 0.3942, 0.2916, 0.0905], ["Zr", 0.773, 0.3226, 0.9356], ["Zr", 0.9221, 0.2601, 0.3381], ["Hf", 0.4104, 0.68, 0.4992], ["Zr", 0.0929, 0.2506, 0.0907], ["O", 0.9245, 0.4236, 0.4392], ["O", 0.3336, 0.7652, 0.8414], ["O", 0.4723, 0.1545, 0.2159], ["Zr", 0.315, 0.9455, 0.5406], ["O", 0.5969, 0.6776, 0.5019], ["O", 0.9039, 0.8894, 0.8755], ["Zr", 0.2884, 0.2776, 0.3719], ["O", 0.3641, 0.7753, 0.1434], ["O", 0.1826, 0.2577, 0.7818], ["Zr", 0.8315, 0.6157, 0.14], ["Hf", 0.5836, 0.093, 0.9417], ["O", 0.2182, 0.6348, 0.2885], ["O", 0.6677, 0.3023, 0.6156], ["O", 0.4538, 0.9814, 0.837], ["O", 0.2377, 0.756, 0.5459], ["O", 0.621, 0.0992, 0.4054], ["O", 0.0144, 0.0673, 0.0073], ["Zr", 0.7802, 0.6995, 0.5526], ["Zr", 0.6545, 0.8425, 0.0571], ["O", 0.0076, 0.5798, 0.8968], ["Zr", 0.8465, 0.3701, 0.5989], ["O", 0.4434, 0.8202, 0.6243], ["O", 0.999, 0.6809, 0.4445], ["O", 0.9293, 0.6521, 0.655], ["O", 0.0361, 0.3748, 0.2307], ["Zr", 0.1897, 0.6588, 0.8795], ["O", 0.1949, 0.5072, 0.7626], ["O", 0.2057, 0.44, 0.455], ["O", 0.8814, 0.1838, 0.5136], ["O", 0.2492, 0.221, 0.5656], ["Zr", 0.8952, 0.7087, 0.8234], ["O", 0.4924, 0.9757, 0.063], ["O", 0.3176, 0.0635, 0.3854], ["O", 0.7296, 0.5217, 0.6088], ["Hf", 0.4213, 0.9623, 0.2495], ["O", 0.7451, 0.8308, 0.4211], ["O", 0.0085, 0.6287, 0.1884], ["Hf", 0.7998, 0.9936, 0.7557], ["O", 0.895, 0.9041, 0.5887], ["O", 0.2501, 0.9515, 0.1809], ["Zr", 0.1412, 0.0379, 0.3075], ["O", 0.0819, 0.7875, 0.765], ["O", 0.7355, 0.1532, 0.8464], ["O", 0.4234, 0.0691, 0.6258], ["O", 0.2429, 0.0384, 0.9227], ["O", 0.4656, 0.6196, 0.3304], ["O", 0.7748, 0.6106, 0.3075], ["Zr", 0.0821, 0.9724, 0.8551], ["O", 0.4338, 0.2033, 0.9256], ["O", 0.5219, 0.7552, 0.9588], ["O", 0.7582, 0.6819, 0.9476], ["O", 0.4473, 0.297, 0.4504], ["O", 0.8629, 0.3938, 0.7825], ["Zr", 0.9083, 0.9839, 0.136], ["Zr", 0.5382, 0.808, 0.7751], ["Zr", 0.0583, 0.7904, 0.5744], ["Zr", 0.6625, 0.1521, 0.2231], ["O", 0.0068, 0.134, 0.2152], ["O", 0.6831, 0.0385, 0.6237], ["Hf", 0.6019, 0.568, 0.961], ["Zr", 0.5445, 0.184, 0.5498], ["O", 0.6271, 0.2426, 0.0527], ["Zr", 0.2712, 0.3963, 0.6293], ["O", 0.8221, 0.0568, 0.2958], ["Zr", 0.3736, 0.5817, 0.179], ["O", 0.0348, 0.8916, 0.2398], ["O", 0.0975, 0.1975, 0.4115], ["O", 0.0335, 0.3398, 0.6398], ["Hf", 0.6261, 0.7184, 0.3208], ["O", 0.234, 0.1952, 0.2067], ["O", 0.9643, 0.317, 0.9721], ["Zr", 0.0797, 0.1522, 0.599], ["O", 0.8293, 0.8094, 0.1257], ["O", 0.7628, 0.2947, 0.2621], ["O", 0.6248, 0.6628, 0.138], ["O", 0.5505, 0.6139, 0.7858], ["O", 0.9693, 0.0832, 0.7446], ["O", 0.4311, 0.3096, 0.7012], ["Zr", 0.3329, 0.1401, 0.7816], ["O", 0.4126, 0.8523, 0.3993], ["O", 0.754, 0.4705, 0.0453], ["O", 0.728, 0.7844, 0.7105], ["Zr", 0.0658, 0.5345, 0.3479], ["Zr", 0.3474, 0.8877, 0.9789], ["Hf", 0.5664, 0.4547, 0.6881], ["O", 0.7308, 0.0328, 0.081], ["O", 0.1453, 0.8249, 0.9884], ["O", 0.4106, 0.5249, 0.602], ["O", 0.3452, 0.4024, 0.2389], ["O", 0.1207, 0.9635, 0.4854], ["O", 0.6659, 0.9261, 0.879], ["Zr", 0.1562, 0.76, 0.1634]]}, "run_times": ["r²SCAN and HSE06 on the channel's crystal in our DFT code (8 atoms): 91 s on 16 vCPUs (AMD EPYC).", "melt, quench and vibrations of the glass with PET-MAD, 6 runs (105 atoms): 776 to 2,480 s each on 4 vCPUs (AMD EPYC, Intel Xeon).", "r²SCAN relaxation of the glass in our DFT code, 6 runs (105 atoms): 126 to 591 s each on 16 vCPUs (AMD EPYC, Intel Xeon).", "levels of the glass in our DFT code, once with HSE06 and twice with dielectric-dependent PBE0, 6 runs (105 atoms): 230 to 538 s each on 16 vCPUs (AMD EPYC, Intel Xeon).", "melt and quench of the insulator on the channel with PET-MAD, 10 runs (235 atoms): 645 to 1,316 s each on 16 vCPUs (AMD EPYC, Intel Xeon).", "r²SCAN relaxation of the stack in our DFT code, 10 runs (235 atoms): 306 to 740 s each on 16 vCPUs (AMD EPYC, Intel Xeon)."]}